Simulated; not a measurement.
{"formula": "ScAuAl4Ge2", "space_group": "R-3m", "property": "electric field gradients and quadrupole couplings", "method": {"name": "r²SCAN", "program": "dft", "known_error": "These runs use's own PAW data, which differ from the ground state's."}, "notes": ["The gradients are for atoms at rest. Vzz is the tensor's principal value of largest size. A coupling is the size of eQVzz/h, for the isotope's tabulated quadrupole moment Q (Stone, IAEA, INDC(NDS)-0833, 2021). A site's number counts its element's sites in the structure's order.", "Spin–orbit coupling is left out, which can move the gradients at and beside Au. In our tests it moved some heavy elements' by next to nothing, and Bi's in Bi₂Se₃ by over half."], "caution": "Some of these results are doubtful; see the notes after them.", "structure": {"cell": {"a": 4.171, "c": 30.032}, "sites": [["Sc", "3a", 0, 0, 0], ["Au", "3b", 0, 0, 0.5], ["Al", "6c", 0, 0, 0.194], ["Al", "6c", 0, 0, 0.4141], ["Ge", "6c", 0, 0, 0.2815]], "relaxed_in": "r²SCAN", "starting_structure": "a guess, made by putting other elements into another crystal's structure, and relaxing or resizing it with learned potentials"}, "values": {"sites": {"Sc": {"Vzz_1e21_V_per_m2": 0.06, "asymmetry": 0.0, "isotope": "45Sc", "quadrupole_coupling_size_MHz": 0.332, "highest_NQR_line_MHz": 0.071}, "Au": {"Vzz_1e21_V_per_m2": 8.73, "asymmetry": 0.0, "Vzz_axis": "along c (towards a neighbouring Al)", "isotope": "197Au", "quadrupole_coupling_size_MHz": 116, "highest_NQR_line_MHz": 57.8}, "Al1": {"Vzz_1e21_V_per_m2": 1.57, "asymmetry": 0.0, "isotope": "27Al", "quadrupole_coupling_size_MHz": 5.55, "highest_NQR_line_MHz": 1.67}, "Al2": {"Vzz_1e21_V_per_m2": -1.34, "asymmetry": 0.0, "isotope": "27Al", "quadrupole_coupling_size_MHz": 4.76, "highest_NQR_line_MHz": 1.43}, "Ge": {"Vzz_1e21_V_per_m2": -1.88, "asymmetry": 0.0, "isotope": "73Ge", "quadrupole_coupling_size_MHz": 8.9, "highest_NQR_line_MHz": 1.48}}}, "ground_state": {"method": "r²SCAN", "program": "dft", "energy_above_hull_meV_per_atom": 0, "magnetic_order": "none"}, "notes_on_the_results": {"notes": ["By Löwdin's projections in the DFT code, Au's d orbitals hold 9.46 electrons, and dxy + dx²−y² − (dxz + dyz)/2 − dz² is +0.02, with z along the axis of Vzz. These counts move charge from anions to cations, so they compare only between sites with like neighbours, and to about 0.03 electron. A positive imbalance makes Vzz more positive, but uneven p orbitals, which aren't counted, often outweigh it.", "The gradient at Au is less sure than the known error says. Those of linear gold(I) were 11 to 38% too small, and those of square-planar gold(III) up to 1.9 mm/s off, most of all where the measured one is near zero.", "At Sc, Al1, Al2 and Ge, a coarser mesh of k-points may change the gradient by up to a quarter, or by 0.04 × 10²¹ V/m² where it is small."]}, "run_times": {"this_property": ["r²SCAN single point with electric field gradients (8 atoms, 3,267 k-points): 1.9 min on 4 vCPUs (Intel Xeon).", "r²SCAN single point with electric field gradients on a coarser k-mesh as a check (8 atoms, 1,350 k-points): 42 s on 4 vCPUs (Intel Xeon).", "r²SCAN single point (8 atoms, 722 k-points): 17 s on 4 vCPUs (AMD EPYC).", "Together these used 12 vCPU-minutes."]}}